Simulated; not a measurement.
{"formula": "Hf2ZrIrAg2Al3", "space_group": "Amm2", "property": "electric field gradients and quadrupole couplings", "method": {"name": "r²SCAN", "program": "dft", "known_error": "These runs use's own PAW data, which differ from the ground state's."}, "notes": ["The gradients are for atoms at rest. Vzz is the tensor's principal value of largest size. A coupling is the size of eQVzz/h, for the isotope's tabulated quadrupole moment Q (Stone, IAEA, INDC(NDS)-0833, 2021). A site's number counts its element's sites in the structure's order.", "Spin–orbit coupling is left out, which can move the gradients at and beside Hf and Ir. In our tests it moved some heavy elements' by next to nothing, and Bi's in Bi₂Se₃ by over half."], "caution": "Some of these results are doubtful; see the notes after them.", "structure": {"cell": {"a": 4.186, "b": 11.633, "c": 6.656}, "sites": [["Hf", "4d", 0, 0.2027, 0], ["Zr", "2a", 0, 0, 0.3892], ["Ir", "2a", 0, 0, 0.8026], ["Ag", "4e", 0.5, 0.1689, 0.2968], ["Al", "2b", 0.5, 0, 0.0371], ["Al", "4e", 0.5, 0.1182, 0.678]], "relaxed_in": "r²SCAN", "starting_structure": "a calculated one from the Open Quantum Materials Database"}, "values": {"sites": {"Hf": {"Vzz_1e21_V_per_m2": -9.94, "asymmetry": 0.42, "isotope": "177Hf", "quadrupole_coupling_size_MHz": 810, "highest_NQR_line_MHz": 170}, "Zr": {"Vzz_1e21_V_per_m2": -4.08, "asymmetry": 0.01, "isotope": "91Zr", "quadrupole_coupling_size_MHz": 17.4, "highest_NQR_line_MHz": 5.21}, "Ir": {"Vzz_1e21_V_per_m2": -14.4, "asymmetry": 0.04, "Vzz_axis": "along a", "isotope": "191Ir", "quadrupole_coupling_size_MHz": 283, "highest_NQR_line_MHz": 142}, "Ag": {"Vzz_1e21_V_per_m2": -7.01, "asymmetry": 0.25}, "Al1": {"Vzz_1e21_V_per_m2": -1.45, "asymmetry": 0.31, "isotope": "27Al", "quadrupole_coupling_size_MHz": 5.13, "highest_NQR_line_MHz": 1.51}, "Al2": {"Vzz_1e21_V_per_m2": -1.12, "asymmetry": 0.05, "isotope": "27Al", "quadrupole_coupling_size_MHz": 3.99, "highest_NQR_line_MHz": 1.2}}}, "ground_state": {"method": "r²SCAN", "program": "dft", "energy_above_hull_meV_per_atom": 71, "magnetic_order": "none"}, "notes_on_the_results": {"notes": ["By Löwdin's projections in the DFT code, Ir's d orbitals hold 8.06 electrons, and dxy + dx²−y² − (dxz + dyz)/2 − dz² is −0.03, with z along the axis of Vzz. These counts move charge from anions to cations, so they compare only between sites with like neighbours, and to about 0.03 electron. A positive imbalance makes Vzz more positive, but uneven p orbitals, which aren't counted, often outweigh it.", "The gradient at Ir is less sure than the known error says.", "At Hf, Zr, Ag, Al1 and Al2, a coarser mesh of k-points may change the gradient by up to a quarter, or by 0.04 × 10²¹ V/m² where it is small."]}, "run_times": {"this_property": ["r²SCAN single point with electric field gradients (9 atoms, 2,560 k-points): 3.8 min on 4 vCPUs (Intel Xeon).", "r²SCAN single point with electric field gradients on a coarser k-mesh as a check (9 atoms, 1,152 k-points): 2.2 min on 4 vCPUs (Intel Xeon).", "r²SCAN single point (9 atoms, 540 k-points): 57 s on 4 vCPUs (AMD EPYC).", "Together these used 28 vCPU-minutes."]}}